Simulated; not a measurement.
{"formula": "TlGe3TaO9", "space_group": "P-6c2", "property": "lattice thermal conductivity", "of": {"temperature_K": 600}, "method": {"name": "the phonons' Boltzmann equation with three-phonon, four-phonon and isotope scattering, and wave-like tunnelling between branches, on forces from r²SCAN", "program": "The DFT code, phono3py 4.13 and FourPhonon 1.3, with our own scripts for the force constants", "known_error": "In our tests near 300 K, some in PBEsol, crystals that were too anharmonic for this method or had imaginary modes came out at 0.3 to 4 times the measured value."}, "notes": ["An element's sites are numbered in the order in which the structure lists them.", "Wavevectors q are in the reciprocal axes of the conventional cell.", "The vibrations are calculated without spin–orbit coupling, which can shift them with such heavy atoms.", "The remaining notes are on the crystal's structure and ground state.", "In a wide-gap oxide of Ti, V, Nb, Ta, Mo or W, the gap in r²SCAN is typically 0 to 15% below the measured edge of absorption, by our tests."], "caution": "Some of these results are doubtful; see the notes after them.", "values": {"conductivity_W_per_m_K": null}, "structure": {"cell": {"a": 7.047, "c": 10.196}, "sites": [["Tl", "2a", 0, 0, 0], ["Ge", "6k", 0.4511, 0.0445, 0.25], ["Ta", "2c", "1/3", "2/3", 0], ["O", "6k", 0.4032, 0.2666, 0.25], ["O", "12l", 0.1063, 0.4333, 0.1102]], "relaxed_in": "r²SCAN", "starting_structure": "a measured one from the Crystallography Open Database"}, "ground_state": {"method": "r²SCAN", "program": "dft", "energy_above_hull_meV_per_atom": 15, "magnetic_order": "none"}, "notes_on_the_results": {"notes": ["The conductivity isn't settled, since the calculation gives its phonons a mean width of 16.6% of their frequencies, counting none as over 100%, which is too wide for the method, whose limit is 8%. That width may be the method's error, since the crystal has stiff bonds, with phonons up to 984 cm⁻¹, and where such bonds swing, as in a molecular ion, this method can overstate four-phonon scattering. Without four-phonon scattering, whose calculated rates are unsure once they are so high, the mean width would be 7.3%. The fitted force constants give no imaginary phonon.", "The solution itself came to 0.81 W/(m K), as a mean over directions. That and the figures below may be far off, and count as no values. In our tests, crystals that were too anharmonic mostly came out at 0.4 to 0.9 times their measured conductivities, but CuI at 4 times. The force constants were fitted to the forces in 50 randomly displaced supercells, with Born charges found by perturbation theory with r²SCAN.", "By direction, the solution came to 0.72 W/(m K) in the plane of a and b, and 0.99 along c.", "The heat capacity is 2.40 MJ/(m³ K). In displacements as large as classical thermal motion's, the cubic forces are 21% of the harmonic ones. The strongest bonds set that figure, which says little of a loosely held atom. Over all the modes, most of which carry little heat, the phonons' widths are on average 16.6% of their frequencies, and would be 7.3% without four-phonon scattering. Four-phonon collisions make 31% of the scattering of those that carry the heat.", "Half of the heat is carried by phonons below 159 cm⁻¹, and nine tenths below 395, in a spectrum that reaches 984 and whose widest gap runs from 568 to 733. Half is carried by free paths of over 0.52 nm, in modes that hold 6.1% of the heat capacity. Half is carried by phonons that are faster than 1.7 km/s, and half by those that live longer than 0.33 ps. These medians follow whichever modes still carry the heat, so more scattering can raise them.", "By frequency, in steps of 100 cm⁻¹ from zero, the shares of the heat are 39, 18, 26, 7, 4 and 2%, with 4% above 600. By branch, counted from the lowest at each wavevector, the first 6 carry 7, 6, 1, 0, 0 and 1%, and the other 78 together 84%.", "These are the 8 modes with the largest shares of the heat on this mesh of 245 wavevectors, each with its number of equivalent wavevectors, its frequency, speed and lifetime, and their joint share: branch 2 at q = (1/7, 0, 0), ×6, 20 cm⁻¹, 2.0 km/s, 4.4 ps, 3.7%; branch 1 at q = (1/7, 0, 0), ×6, 17 cm⁻¹, 2.0 km/s, 3.2 ps, 2.6%; branch 33 at q = (2/7, 1/7, 1/5), ×24, 224 cm⁻¹, 3.5 km/s, 0.38 ps, 2.2%; branch 1 at q = (0, 0, 1/5), ×2, 16 cm⁻¹, 2.4 km/s, 3.7 ps, 1.3%; branch 2 at q = (0, 0, 1/5), ×2, 16 cm⁻¹, 2.4 km/s, 3.7 ps, 1.3%; branch 33 at q = (2/7, 1/7, 2/5), ×24, 246 cm⁻¹, 3.0 km/s, 0.29 ps, 1.3%; branch 2 at q = (1/7, 0, 1/5), ×12, 24 cm⁻¹, 1.4 km/s, 1.5 ps, 1.1%; branch 10 at q = (3/7, 0, 1/5), ×12, 63 cm⁻¹, 2.6 km/s, 0.56 ps, 1.0%. The modes nearest Γ also stand for the longer waves that the mesh misses, so their shares, and those of the lowest frequencies, depend on the mesh. The four-phonon rates are sampled at random, so the lifetime and share of a mode that is scattered mostly that way can be far off.", "It would be 19% higher without four-phonon scattering, the same with one isotope of each element, and the same by relaxation times, which treat every collision as resisting the flow. Tunnelling between modes gives 74% of it, or 0.60 W/(m K), which is left out of the shares of the heat above. In grains of 100 nm, whose walls scatter every phonon, it is 0.81 W/(m K), or 100% as much. That includes 0.60 W/(m K) of tunnelling, which was calculated again with the walls' scattering added to the modes' widths. Of the heat in those grains, tunnelling aside, half is carried below 161 cm⁻¹ and nine tenths below 399, and the lowest three branches carry 13%. With tunnelling, the conductivity within such a grain is 0.72 W/(m K) along a, 0.72 along b and 0.98 along c. Tunnelling isn't calculated again for the mean values without four-phonon scattering and with one isotope of each element, but is held at 0.60 W/(m K).", "By the fitted force constants, the lowest optical mode at Γ is 30 cm⁻¹, moving the atoms mostly perpendicular to c, with 97% of its kinetic energy on Tl; and the lowest mode of the waves that double the cell, at M, is 13 cm⁻¹, moving the atoms mostly along c, with 62% of its kinetic energy on Tl and 30% on O (25% on O2). Under 40 cm⁻¹ the fit can be off by tens of cm⁻¹, and can hide a weak instability. A mode can be low because its atoms are heavy, so these shares needn't show which atom is held most loosely.", "At 600 K its phonons are strongly damped. Heat then also shifts their frequencies, which is left out, and can change the value by a third or more. The widths and the four-phonon share may be too high, and the conductivity too low, since the crystal has stiff bonds, with phonons up to 984 cm⁻¹, and where such bonds swing, as in a molecular ion, this method can overstate four-phonon scattering.", "In its harmonic spectrum, by frozen waves, a mode at Γ or on the zone's boundary is too soft, beside the calculation's noise, to be sure of its frequency or that it's real."]}, "run_times": {"this_property": ["Drawing of randomly displaced supercells: 2 s on 4 vCPUs (AMD EPYC).", "r²SCAN single point, 44 runs: from 9 s (140 atoms, 1 k-point) to 44 s (140 atoms, 6 k-points) on 16 vCPUs (AMD EPYC), summing to 13 min.", "r²SCAN single point, 10 runs: from 16 s (84 atoms, 1 k-point) to 31 s (112 atoms, 1 k-point) on 4 vCPUs (AMD EPYC), summing to 3.8 min.", "r²SCAN DFPT permittivity and Born charges with their ground state (28 atoms, 48 k-points, further k-points of its own for the field's response): 22 s on 16 vCPUs (AMD EPYC).", "phono3py and FourPhonon, phonon Boltzmann transport with three-phonon scattering and randomly sampled four-phonon processes, after a fit of force constants to given forces (28 atoms, 245 three-phonon q-points): 4.2 min on 16 vCPUs (AMD EPYC).", "Together these used 4.9 vCPU-hours."]}}